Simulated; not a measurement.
{"step": "Ir(acac)(CO)2* → Ir(CH3C(O)CC(CH3)O)(CO)2* + H*", "covered_by": "H*, 10 in the cell, or 5.5 a nm²", "abbreviations": {"acac": "acetylacetonate, C5H7O2"}, "face": "Ir(211)", "about": "Part of a network of reactions for the thermal atomic layer deposition of Ir on itself. The slab was cut from the crystal at rev-vdW-DF2's lattice (a = 3.859 Å), and is 8.5 Å thick, with its lowest 50% of atoms held. It has (111) terraces three atoms wide, between (100) steps. In rev-vdW-DF2's tests of this slab with Cl, CO and an adatom, a finer k-mesh than the energies' moved an energy of adsorption by up to 0.008 eV (0.4%), a wider cell (where the site was the same) by 0.009 eV (0.5%), and more held layers by 0.02 eV (1.2%), where the percentages are of those energies' mean size.", "method": "Plane-wave PAW DFT in our DFT code. rev-vdW-DF2 made the structures and vibrations, from starts that learned potentials proposed, and r²SCAN+rVV10, optB88-vdW and RPBE are single points on those structures. optB88-vdW is close kin to rev-vdW-DF2, so their agreement shows little. RPBE has no dispersion, so it binds large fragments too weakly, to the slab and to each other. A star marks what is adsorbed. Energies are electronic, with no zero-point energy unless they say so. PET-MAD ran with D3 dispersion. The slab is Ir120, with its lowest 60 atoms held, in a cell of 1.82 nm² by 27.5 Å, with a dipole correction. Its k-mesh is 2×2 shifted for structures and 2×2 shifted for energies, which are extrapolated from a Gaussian smearing of 0.2 eV. Each energy had a search for lower electronic states. rev-vdW-DF2's also tested for a magnet, and the other methods have spin only where it found one. In a bond or a structure the slab's atoms are marked (s) and the layer's (l), and z is from the slab's highest atom under the layer alone. Atoms count as bonded within 1.22 times the sum of their covalent radii plus 0.1 Å, and hollows of different stacking aren't told apart. Wavenumbers are with the slab held still, so by the reduced mass the stretch of a bond to one of its atoms is too low, by up to about half where that atom is much the lighter. The layer is held still too, so the stretch of a heavy atom's bond to one of its light atoms can be several times too low. The layer's copies are spectators, and whatever the equation names is added to them. Every structure has that same count, which stay whole on the slab but are arranged anew, and its energy is taken against the layer alone, as its own search arranged it, which needn't be the lowest way. What is added can squeeze the spectators into the rest of a small cell, which can cost more than on a wide face at this coverage. Only a metal atom that is added, bare or in a complex, may bond to spectators, and not if one of its ligands is their like. Any other bond to one counts as another species, and so as another step. Whether such a layer would form, or last at a process's temperature, isn't tested here. Each reactant and product is at its lowest found, in a cell of its own with the whole layer. But Ir(acac)(CO)2* was sought by landing the free molecule, so a lower form may lie behind a barrier. A path may pass through such a form, and the values still count from the given one.", "the_layer_alone_in_rev-vdW-DF2": {"copies_by_their_bonds": {"H to 2 Ir": 10}}, "search": "The learned potential PET-MAD began 18 scans and 40 guesses with the bonds half made, tried tops in 64 further arrangements of the spectators, and refined the lowest. Another search began from a low pose of Ir(acac)(CO)2* that DFT had relaxed, and DFT also tried pulling that apart. DFT tried only the lowest few paths, and a lower one may exist. Moves between sites, of the spectators too, are taken to be faster than the step.", "known_errors": ["Against 15 barriers of small molecules on Ru, Rh, Ir and NiAl, derived from measurements (three are those of functionals that match molecular beams, one of them RPBE), the mean absolute error was 0.41 eV (46% of the mean size) in rev-vdW-DF2, 0.50 (55%) in r²SCAN+rVV10, 0.35 (39%) in optB88-vdW and 0.16 (18%) in RPBE. On average rev-vdW-DF2 put the 7 from the gas 0.56 eV (77%) too low, the 5 splittings on the surface 0.29 eV (31%) too low and the 3 recombinations 0.28 eV (22%) too high. In rev-vdW-DF2, 29 differences between them of over 0.2 eV (0.87 on average) were 58% off, and 86% had the right sign. So rev-vdW-DF2 missed our pass mark (0.2 eV and 25%, with differences under 50% off and 85% right in sign). RPBE met it. Trends between faces are barely tested. No measured case had a halogen, a precursor or a large ligand, or was on Mo or a silicide.", "In all 26 whole reactions that were checked against tabulated enthalpies (of metal halides, carbonyls and RuO₄), all four methods put the way from the gaseous precursor to the film too far uphill, by a mean 1.6 to 1.9 eV a molecule (47% to 57% of the mean size). Their spread doesn't show this error, and how it's shared among the steps is unknown.", "That check is of clean faces. Among spectators only two values were checked, water's binding among O on Ru and CO's barrier to burning among O on Rh (with 0.44 of a layer, against the measured 0.5), and the mean absolute error was 0.18 eV (20% of the mean size) in rev-vdW-DF2, 0.33 (37%) in r²SCAN+rVV10, 0.18 (21%) in optB88-vdW and 0.27 (30%) in RPBE. These are too few for a pass.", "A lower arrangement may exist. A fragment that is no step's reactant has seldom had such a start.", "Of 161 random states and tops on covered faces, a search twice as long from another seed found one lower by over 0.1 eV for 29 (18%), by 1.12 eV at most, and only a higher one for 25. It found one for 1 of the 2 that had none.", "In 14 random cases with no spin in the narrower cells, VASP's r²SCAN+rVV10 gave the saddles' heights over their two ends within 0.008 eV of this program's on average (1.0% of their mean size), and 0.04 eV at worst."], "outcome": "The top is a saddle that was converged on DFT's forces, with a negative curvature along its mode. DFT relaxations from its two sides gave the structures before and after it. Those could stop at 0.05 eV/Å, so either may be a shelf and no true minimum.", "top_above_the_reactants_eV": {"covered": {"rev-vdW-DF2": 0.7, "r²SCAN+rVV10": 0.76, "optB88-vdW": 0.76, "RPBE": 0.64, "range": "0.12 eV, 17% of their mean size (0.06 eV without RPBE)"}, "clean": {"rev-vdW-DF2": 1.04, "r²SCAN+rVV10": 1.1, "optB88-vdW": 1.12, "RPBE": 0.93}}, "top_above_the_free_molecule_eV": {"covered": {"rev-vdW-DF2": -2.16, "r²SCAN+rVV10": -2.8, "optB88-vdW": -1.95, "RPBE": 0.24, "range": "3.04 eV, 170% of their mean size (0.85 eV without RPBE)", "signs": "differ, but only by RPBE's"}, "clean": {"rev-vdW-DF2": -3.32, "r²SCAN+rVV10": -3.99, "optB88-vdW": -3.12, "RPBE": -1.04}}, "rise_of_the_top_from_the_clean_face_eV": {"rev-vdW-DF2": 1.16, "r²SCAN+rVV10": 1.2, "optB88-vdW": 1.17, "RPBE": 1.28, "range": "0.12 eV, 10% of their mean size (0.04 eV without RPBE)", "signs": "agree"}, "entrance": "PET-MAD pressed the molecule through the layer onto the slab and lifted it off in several ways, and DFT relaxed only the highest point of the lowest one or two, with the height of its centre held and springs that keep its bonds from stretching far, which can raise it. A point whose layer then moved by over 0.8 Å is passed over, so the easiest way in may be lower. It lay 2.9 Å from the slab, and at -0.70 eV against the free molecule in rev-vdW-DF2. So no clear barrier over the gas was seen, but the potential may hide one further in.", "rates": {"about": "By transition-state theory, at kT/h over the highest in free energy of the top and the two sides, with no tunnelling, diffusion or count of equivalent paths. Where two fragments meet, a constant is per site, and is to be multiplied by both coverages. The adsorbate's atoms vibrate harmonically on a rigid slab, with imaginary modes and those under 50 cm⁻¹ raised to that, which understates the entropy of what is loosely bound. They leave out the layer's own vibrations and the entropy of its arrangements. The products apart have no energy here, so no rise to them is counted.", "°C": [200, 300, 400], "forward": {"rev-vdW-DF2_zero_point_change_to_the_top_eV": -0.16, "rev-vdW-DF2_prefactor_over_the_top_at_300_°C_per_s": "2.6e+13", "log10_rate_constant_per_s": {"rev-vdW-DF2": [7.6, 8.7, 9.5], "r²SCAN+rVV10": [6.9, 8.1, 9.0], "optB88-vdW": [6.9, 8.1, 9.0], "RPBE": [8.3, 9.2, 9.9], "range": [1.4, 1.1, 0.9], "range_without_RPBE": [0.7, 0.6, 0.5]}}, "from_the_gas": {"about": "Of an ideal gas that is trapped at every collision, and then either leaves or takes this step, on 15 sites a nm². It assumes a free way to where the path begins, which may be a ready hole in the layer, so the real chance may be orders of magnitude lower.", "collisions_per_site_and_s_at_10_Pa": [4300.0, 3900.0, 3600.0], "log10_chance_per_collision_if_the_way_in_is_free": {"rev-vdW-DF2": [0.0, 0.0, 0.0], "r²SCAN+rVV10": [0.0, 0.0, 0.0], "optB88-vdW": [0.0, 0.0, 0.0], "RPBE": [-5.9, -5.6, -5.4], "range": [5.9, 5.6, 5.4], "range_without_RPBE": [0.0, 0.0, 0.0]}}}, "in_rev-vdW-DF2": {"apart": {"Ir(acac)(CO)2*": "Ir to 5 Ir; O to 1 Ir; C to 1 Ir (×2)", "H*": "H to 2 Ir"}, "along_the_path": {"before": {"eV_against_the_top_on_the_structures_mesh": -0.27, "parting_C8–H9_Å": 1.16, "bonded": "Ir to 5 Ir; C to 2 Ir; H to 1 Ir; C to 1 Ir"}, "top": {"eV_against_the_top_on_the_structures_mesh": 0.0, "parting_C8–H9_Å": 1.56, "bonded": "Ir to 5 Ir; C to 2 Ir; H to 1 Ir; C to 1 Ir"}, "after": {"eV_against_the_top_on_the_structures_mesh": -0.5, "parting_C8–H9_Å": 2.82, "bonded": "Ir to 5 Ir; C to 2 Ir; H to 2 Ir; C to 1 Ir"}}, "at_the_top": {"bonds_to_the_slab_Å": {"Ir1–Ir(s)": [2.66, 2.71, 2.73, 2.75, 2.79], "C8–Ir(s)": [2.12, 2.19], "H9–Ir(s)": [1.65], "C16–Ir(s)": [1.99]}, "own_bonds_Å": {"C2–C6": 1.51, "C6–O7": 1.22, "C6–C8": 1.55, "C8–C10": 1.49, "C10–C11": 1.5, "Ir1–O15": 2.16, "C10–O15": 1.26, "Ir1–C16": 2.12, "C16–O17": 1.18, "Ir1–C18": 1.88, "C18–O19": 1.15}, "bader_charge_e": -0.14, "bader_charges_e": {"Ir1": 0.47, "C2": -0.02, "C6": 0.98, "O7": -1.08, "C8": -0.26, "C10": 0.85, "C11": 0.02, "O15": -1.06, "C16": 0.83, "O17": -1.07, "C18": 0.97, "O19": -1.09}, "work_function_eV": {"the_layer_alone": 5.71, "with_it": 5.67}, "wavenumbers_cm-1": "761i 58i 42 45 57 64 78 93 95 99 109 124 147 166 189 202 236 272 320 343 355 396 421 454 465 482 504 521 575 607 632 649 794 858 962 985 995 1003 1121 1170 1325 1328 1391 1394 1407 1415 1484 1663 1823 1978 1992 2924 2931 2986 3005 3046 3093", "to_the_nearest_spectators_Å": ["H14–H(l) 2.34", "C16–H(l) 2.59", "O19–H(l) 3.71"], "structure_Å": "Ir1 0.00 0.00 0.87; C2 -4.90 2.02 2.61; H3 -5.47 2.76 2.02; H4 -4.93 1.07 2.05; H5 -5.38 1.90 3.59; C6 -3.49 2.53 2.82; O7 -3.17 3.07 3.86; C8 -2.44 2.36 1.70; H9 -2.75 0.83 1.65; C10 -1.05 2.62 2.18; C11 -0.67 3.94 2.78; H12 -0.13 3.75 3.72; H13 0.04 4.42 2.09; H14 -1.52 4.59 2.96; O15 -0.11 1.78 2.08; C16 -1.30 -1.28 1.94; O17 -1.47 -1.51 3.08; C18 1.38 -0.69 1.94; O19 2.14 -1.10 2.71; Ir(s) 0.37 -1.29 -1.43; Ir(s) -0.19 1.40 -1.45; Ir(s) 2.24 0.49 -0.73; Ir(s) -2.45 0.93 0.04; Ir(s) -1.93 -1.78 0.11; Ir(s) -2.96 3.57 0.05; H(l) -2.78 5.06 1.05; H(l) -3.09 -2.82 0.86; H(l) 5.42 -1.65 1.06"}}, "doubts": ["Some of these results are doubtful; see the notes after them."], "notes_on_the_results": {"doubts": ["In rev-vdW-DF2 4 of 6 starts of Ir(acac)(CO)2* didn't stay as they were. The lowest of those became Ir(acac)(CO)* + CO*, 0.54 eV below the given state, which may be short-lived."]}, "run_times": ["a search for a fragment's layers with the learned potential PET-MAD (163 atoms): 3,599 s on 16 vCPUs (AMD EPYC).", "anneals by molecular dynamics, and relaxations with a learned potential, and not DFT (130 atoms): 64 s on one shared H100.", "relaxations with a learned potential, and not DFT (130 atoms): 1 s on one shared H100.", "rev-vdW-DF2 relaxation of a slab in our DFT code, 4 runs (130 atoms): 131 to 173 s each on 16 vCPUs (AMD EPYC).", "rev-vdW-DF2 single point on a slab in our DFT code, with a search for lower electronic states, 4 runs (130 to 149 atoms): 123 to 709 s each on 16 vCPUs (AMD EPYC, Intel Xeon).", "a search for a fragment's poses with the learned potential PET-MAD (139 atoms): 2,344 s on 16 vCPUs (Intel Xeon).", "a search for a step's saddles with the learned potential PET-MAD, 3 runs (139 to 149 atoms): 1,800 to 3,712 s each on 16 vCPUs (Intel Xeon).", "a search for a fragment's poses among spectators with the learned potential PET-MAD (149 atoms): 1,600 s on 16 vCPUs (AMD EPYC).", "rev-vdW-DF2 search for a saddle and its ends in our DFT code, with the learned potential PET-MAD choosing the steps, 3 runs (149 atoms): 3,265 to 6,492 s each on 16 vCPUs (Intel Xeon).", "r²SCAN+rVV10 single point on a slab in our DFT code, with a search for lower electronic states, 2 runs (130 to 149 atoms): 235 to 346 s each on 16 vCPUs (AMD EPYC).", "optB88-vdW single point on a slab in our DFT code, with a search for lower electronic states, 2 runs (130 to 149 atoms): 80 to 146 s each on 16 vCPUs (AMD EPYC, Intel Xeon).", "RPBE single point on a slab in our DFT code, with a search for lower electronic states, 2 runs (130 to 149 atoms): 65 to 88 s each on 16 vCPUs (AMD EPYC).", "rev-vdW-DF2 force constants of an adsorbate by finite differences in our DFT code, 4 runs (149 atoms): 1,308 to 4,994 s each on 16 vCPUs (AMD EPYC, Intel Xeon)."]}